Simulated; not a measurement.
{"formula": "MnAuInTe3", "space_group": "Cmcm", "property": "Mössbauer parameters", "of": {"nucleus": "197Au"}, "method": {"name": "r²SCAN+rVV10", "program": "dft", "known_error": "Those of linear gold(I) were 11 to 38% too small, and those of square-planar gold(III) up to 1.9 mm/s off, most of all where the measured one is near zero. These runs use the DFT code's usual PAW data, as the ground state did."}, "notes": ["The hyperfine field rests on the calculated magnetic order, leaves out its orbital and dipolar parts, which can be as large, and isn't given as a value. It has hardly been tested at this nucleus, and may be several times off.", "Spin–orbit coupling is left out, which can move the gradients at and beside Au, In and Te. In our tests it moved some heavy elements' by next to nothing, and Bi's in Bi₂Se₃ by over half.", "The gradients are those of the magnetic state, whose order, uneven filling of the orbitals or slight distortion can give a site a gradient or an asymmetry that the structure's symmetry forbids.", "The line was fitted to shifts from −1.47 to +2.45 mm/s, so one outside that range may be further off.", "The remaining notes are on the crystal's structure and ground state.", "r²SCAN+rVV10 can give a metal moments that are too large, or that the real one lacks, and can choose the wrong order."], "structure": {"cell": {"a": 4.081, "b": 13.506, "c": 11.48}, "sites": [["Mn", "4a", 0, 0, 0], ["Au", "4c", 0, 0.3445, 0.25], ["In", "4c", 0, 0.7012, 0.25], ["Te", "4c", 0, 0.0401, 0.25], ["Te", "8f", 0, 0.3639, 0.0211]], "relaxed_in": "r²SCAN+rVV10", "starting_structure": "a calculated one from the Open Quantum Materials Database"}, "values": {"sites": {"Au": {"isomer_shift_mm_per_s": null, "quadrupole_splitting_mm_per_s": -2.76, "Vzz_1e21_V_per_m2": -25.9, "asymmetry": 0.16, "Vzz_axis": "along c (towards a neighbouring Te)", "contact_hyperfine_field_T": null}}}, "ground_state": {"method": "r²SCAN+rVV10", "program": "dft", "energy_above_hull_meV_per_atom": 73, "magnetic_order": "ferromagnetic"}, "notes_on_the_results": {"notes": ["The parameters are for atoms at rest. Velocities are for the γ ray of 77.3 keV. The splitting has the sign of eQVzz, for the ground level's tabulated quadrupole moment Q of +547 mb (Stone, IAEA, INDC(NDS)-0833, 2021).", "At Au the isomer shift comes out as +2.46 mm/s.", "At Au the calculation gives a contact hyperfine field of +43.0 T, counted as positive along the crystal's net spin moment.", "By Löwdin's projections in the DFT code, Au's d orbitals hold 9.64 electrons, and dxy + dx²−y² − (dxz + dyz)/2 − dz² is +0.14, with z along the axis of Vzz. These counts move charge from anions to cations, so they compare only between sites with like neighbours, and to about 0.03 electron. A positive imbalance makes Vzz more positive, but uneven p orbitals, which aren't counted, often outweigh it.", "The isomer shift is against a source in Pt, from the density at the nucleus by a straight line that is fitted to the measured shifts of 12 sites. It misses those by nearly a fifth of their range, so the shift isn't given as a value.", "The remaining notes are on the crystal's structure and ground state.", "The crystal's relaxation began in space group Pnma with 24 atoms in the primitive cell, and ended within 0.03 Å of the higher symmetry of space group Cmcm."]}, "run_times": {"this_property": ["r²SCAN+rVV10 single point with electric field gradients (24 atoms, 320 k-points, spin-polarised): 4.5 min on 16 vCPUs (Intel Xeon).", "r²SCAN+rVV10 single point with electric field gradients on a coarser k-mesh as a check (24 atoms, 162 k-points, spin-polarised): 2.7 min on 16 vCPUs (Intel Xeon).", "r²SCAN+rVV10 single point (24 atoms, 168 k-points, spin-polarised): 6.5 min on 16 vCPUs (Intel Xeon).", "Together these used 3.6 vCPU-hours."]}}